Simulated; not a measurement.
{"formula": "CaCoSi4O10", "space_group": "Ccce", "property": "phonon spectrum", "method": {"name": "harmonic phonons by finite displacements in r²SCAN+U", "program": "The DFT code for the forces and phonopy 4.13 for the dynamical matrices, with our own scripts for the force constants, their interpolation and the sums", "known_error": "In our tests of r²SCAN on magnetic insulators, mostly with a U, the highest optical frequency at Γ, without any longitudinal shift, was typically 1% from the measured one and at worst 35% (17 crystals), and the entropy, which lacks the spins' part, up to 22% too low (4). Those tests had phonopy's usual interpolation, and not this one, which hasn't been tested against measurement. It's least sure for the softest sound waves, which it can make too stiff or too soft, and so for the displacements, above all in layers, chains or molecules."}, "notes": ["The force constants are from frozen waves at 6 distinct wavevectors, on a superlattice that is at least 14 Å across.", "The LO–TO splitting is from Born charges and ε∞ found by perturbation theory with PBEsol+U, on the crystal as relaxed in PBEsol+U, with a U of 3.32 eV on Co, so the longitudinal modes and the highest frequency are less sure than the rest.", "The sums over the modes are given whether or not the crystal survives to each temperature, and leave out anharmonicity, thermal expansion and the spins' part.", "An instability between the calculated wavevectors could be missed, as could a weak one to a uniform strain.", "The Debye temperature is that of a Debye spectrum with the same mean frequency, and can lie far from the usual one, which rests on the sound waves.", "Wavevectors q are in the reciprocal axes of the conventional cell.", "The remaining notes are on the crystal's structure and ground state.", "In our tests on oxides, the gap in r²SCAN with a U missed measured ones by 0.5 eV on average, and was about as often too wide as too narrow.", "r²SCAN+U can choose the wrong magnetic order, or give one to a crystal that really has none.", "With a U, an order of the d orbitals can distort a crystal far more than it really does."], "caution": "Some of these results are doubtful; see the notes after them.", "structure": {"origin_choice": 2, "cell": {"a": 10.416, "b": 10.444, "c": 15.131}, "sites": [["Ca", "8g", 0, 0.25, 0.0003], ["Co", "8h", 0.25, 0, 0.079], ["Si", "16i", 0.0396, 0.0371, 0.3529], ["Si", "16i", 0.2122, 0.2104, 0.8529], ["O", "8e", 0.294, 0.25, 0.25], ["O", "8f", 0, 0.0399, 0.25], ["O", "16i", 0.0744, 0.0728, 0.0818], ["O", "16i", 0.1024, 0.1024, 0.8742], ["O", "16i", 0.1475, 0.1474, 0.3725], ["O", "16i", 0.1783, 0.1762, 0.5809]], "relaxed_in": "r²SCAN+U (U = 2.3 eV on Co)", "starting_structure": "a calculated one from the Materials Project"}, "values": {"has_imaginary_modes": false, "highest_frequency_cm-1": 1288, "optical_frequencies_at_gamma_cm-1": [42, 43, 45, 60, 63, 64, 64, 70, 78, 78, 80, 83, 90, 90, 92, 95, 95, 98, 98, 103, 113, 114, 116, 116, 122, 123, 125, 149, 154, 162, 166, 178, 179, 186, 188, 189, 190, 196, 197, 200, 209, 210, 212, 223, 225, 229, 229, 232, 233, 238, 241, 243, 251, 252, 264, 265, 268, 271, 272, 272, 293, 294, 296, 297, 300, 303, 304, 317, 318, 319, 319, 325, 325, 327, 336, 336, 336, 338, 347, 351, 353, 353, 354, 371, 372, 380, 380, 382, 393, 398, 400, 401, 402, 410, 411, 416, 416, 419, 419, 420, 421, 422, 422, 422, 431, 432, 433, 434, 442, 444, 461, 471, 471, 473, 473, 475, 482, 494, 498, 505, 506, 518, 520, 542, 551, 562, 566, 570, 586, 586, 587, 587, 612, 648, 651, 656, 657, 657, 658, 751, 752, 752, 753, 759, 768, 770, 779, 779, 792, 966, 971, 989, 993, 998, 999, 1000, 1002, 1009, 1010, 1012, 1012, 1020, 1020, 1023, 1025, 1056, 1056, 1057, 1057, 1059, 1059, 1066, 1073, 1079, 1095, 1105, 1105, 1109, 1109, 1111, 1112, 1150, 1150, 1163, 1170, 1172, 1178, 1195, 1287], "frequencies_at_zone_boundary_cm-1": {"q = (0, 0, 1/2)": [25, 25, 27, 27, 29, 29, 68, 68, 69, 69, 71, 71, 79, 79, 82, 82, 94, 94, 98, 98, 103, 103, 104, 104, 111, 111, 118, 118, 124, 124, 147, 147, 166, 166, 182, 182, 182, 182, 194, 194, 204, 204, 205, 205, 216, 216, 217, 217, 230, 230, 231, 231, 236, 236, 259, 259, 260, 260, 270, 270, 278, 278, 283, 283, 286, 286, 297, 297, 297, 297, 319, 319, 322, 322, 322, 322, 332, 332, 345, 345, 346, 346, 346, 346, 354, 354, 378, 378, 379, 379, 386, 386, 399, 399, 401, 401, 411, 411, 419, 419, 420, 420, 421, 421, 422, 422, 424, 424, 432, 432, 433, 433, 457, 457, 472, 472, 474, 474, 476, 476, 497, 497, 512, 512, 513, 513, 554, 554, 564, 564, 586, 586, 587, 587, 617, 617, 650, 650, 657, 657, 657, 657, 752, 752, 752, 752, 762, 762, 776, 776, 785, 785, 968, 968, 991, 991, 998, 998, 1001, 1001, 1009, 1009, 1012, 1012, 1021, 1021, 1024, 1024, 1056, 1056, 1057, 1057, 1059, 1059, 1071, 1071, 1092, 1092, 1107, 1107, 1107, 1107, 1112, 1112, 1150, 1150, 1168, 1168, 1174, 1174, 1287, 1287], "q = (1/2, 1/2, 0)": [40, 40, 54, 54, 72, 72, 79, 79, 81, 81, 85, 85, 97, 97, 101, 101, 118, 118, 119, 119, 123, 123, 127, 127, 130, 130, 140, 140, 143, 143, 148, 148, 149, 149, 166, 166, 180, 180, 188, 188, 194, 194, 201, 201, 202, 202, 203, 203, 217, 217, 218, 218, 240, 240, 241, 241, 246, 246, 259, 259, 268, 268, 269, 269, 276, 276, 290, 290, 296, 296, 304, 304, 314, 314, 320, 320, 336, 336, 343, 343, 362, 362, 364, 364, 368, 368, 375, 375, 387, 387, 389, 389, 395, 395, 397, 397, 402, 402, 408, 408, 423, 423, 424, 424, 433, 433, 436, 436, 452, 452, 455, 455, 464, 464, 470, 470, 477, 477, 488, 488, 492, 492, 499, 499, 528, 528, 539, 539, 560, 560, 560, 560, 603, 603, 604, 604, 648, 648, 664, 664, 716, 716, 718, 718, 756, 756, 762, 762, 766, 766, 767, 767, 981, 981, 985, 985, 998, 998, 1000, 1000, 1010, 1010, 1012, 1012, 1038, 1038, 1044, 1044, 1049, 1049, 1049, 1049, 1061, 1061, 1063, 1063, 1106, 1106, 1109, 1109, 1118, 1118, 1140, 1140, 1158, 1158, 1164, 1164, 1185, 1185, 1221, 1221], "q = (1/2, 1/2, 1/2)": [46, 46, 47, 47, 74, 74, 77, 77, 85, 85, 88, 88, 100, 100, 100, 100, 114, 114, 116, 116, 124, 124, 126, 126, 135, 135, 136, 136, 146, 146, 147, 147, 154, 154, 154, 154, 183, 183, 186, 186, 194, 194, 195, 195, 207, 207, 209, 209, 215, 215, 216, 216, 242, 242, 243, 243, 250, 250, 252, 252, 266, 266, 266, 266, 289, 289, 290, 290, 293, 293, 294, 294, 318, 318, 318, 318, 337, 337, 339, 339, 363, 363, 364, 364, 371, 371, 372, 372, 388, 388, 389, 389, 396, 396, 396, 396, 405, 405, 406, 406, 423, 423, 424, 424, 434, 434, 435, 435, 453, 453, 454, 454, 466, 466, 467, 467, 480, 480, 481, 481, 495, 495, 496, 496, 535, 535, 536, 536, 560, 560, 560, 560, 603, 603, 603, 603, 656, 656, 658, 658, 717, 717, 718, 718, 760, 760, 760, 760, 765, 765, 766, 766, 983, 983, 984, 984, 999, 999, 999, 999, 1011, 1011, 1011, 1011, 1041, 1041, 1041, 1041, 1049, 1049, 1050, 1050, 1062, 1062, 1062, 1062, 1108, 1108, 1109, 1109, 1122, 1122, 1124, 1124, 1160, 1160, 1162, 1162, 1207, 1207, 1209, 1209], "q = (1, 0, 0)": [55, 57, 58, 59, 77, 81, 90, 90, 91, 92, 93, 93, 94, 95, 98, 98, 120, 120, 134, 134, 134, 135, 137, 139, 139, 141, 141, 141, 150, 150, 158, 160, 170, 170, 171, 173, 174, 175, 176, 177, 179, 180, 198, 199, 203, 204, 207, 207, 207, 207, 215, 216, 237, 238, 241, 244, 245, 246, 264, 265, 266, 266, 266, 268, 268, 268, 273, 274, 287, 288, 293, 296, 302, 304, 311, 313, 316, 317, 321, 324, 376, 378, 382, 382, 383, 383, 386, 386, 387, 389, 389, 389, 393, 393, 394, 395, 407, 409, 413, 413, 414, 414, 420, 420, 440, 441, 442, 443, 447, 449, 455, 456, 466, 468, 468, 469, 473, 474, 501, 503, 506, 507, 509, 509, 510, 511, 534, 536, 540, 541, 545, 545, 614, 614, 622, 623, 662, 662, 683, 683, 716, 716, 718, 718, 747, 747, 748, 749, 749, 750, 759, 760, 990, 992, 993, 995, 1002, 1002, 1006, 1006, 1007, 1008, 1009, 1011, 1027, 1028, 1032, 1032, 1044, 1044, 1046, 1047, 1057, 1057, 1060, 1061, 1111, 1112, 1123, 1123, 1129, 1130, 1137, 1138, 1167, 1170, 1174, 1176, 1189, 1190, 1194, 1195], "q = (1, 0, 1/2)": [67, 67, 70, 70, 77, 77, 79, 79, 92, 92, 95, 95, 96, 96, 96, 96, 123, 123, 124, 124, 134, 134, 135, 135, 140, 140, 142, 142, 153, 153, 153, 153, 170, 170, 172, 172, 176, 176, 177, 177, 194, 194, 195, 195, 203, 203, 204, 204, 210, 210, 211, 211, 241, 241, 242, 242, 251, 251, 253, 253, 266, 266, 268, 268, 278, 278, 281, 281, 282, 282, 284, 284, 308, 308, 311, 311, 317, 317, 320, 320, 381, 381, 382, 382, 382, 382, 383, 383, 389, 389, 392, 392, 393, 393, 393, 393, 410, 410, 411, 411, 417, 417, 417, 417, 441, 441, 442, 442, 451, 451, 453, 453, 467, 467, 468, 468, 481, 481, 483, 483, 508, 508, 510, 510, 525, 525, 528, 528, 543, 543, 543, 543, 617, 617, 619, 619, 672, 672, 674, 674, 716, 716, 718, 718, 748, 748, 749, 749, 754, 754, 755, 755, 992, 992, 994, 994, 1004, 1004, 1005, 1005, 1007, 1007, 1010, 1010, 1029, 1029, 1030, 1030, 1045, 1045, 1046, 1046, 1058, 1058, 1060, 1060, 1118, 1118, 1120, 1120, 1127, 1127, 1131, 1131, 1180, 1180, 1181, 1181, 1186, 1186, 1187, 1187]}, "dispersion_cm-1": {"(ζ, 0, 0)": {"ζ = 0": [0, 0, 0, 42, 43, 45, 60, 63, 64, 65, 70, 78, 78, 80, 83, 90, 90, 92, 95, "…", 1172, 1178, 1183, 1195, 1287], "ζ = 1/2*": [39, 43, 48, 55, 64, 66, 67, 73, 75, 77, 81, 84, 87, 92, 100, "…", 1179, 1181, 1187, 1189, 1245], "ζ = 1": [55, 57, 58, 59, 77, 81, 90, 90, 91, 92, 93, 93, 94, 95, 98, "…", 1176, 1189, 1190, 1194, 1195]}, "(0, ζ, 0)": {"ζ = 0": [0, 0, 0, 42, 43, 45, 60, 63, 64, 64, 70, 78, 78, 80, 83, 90, 90, 92, 95, "…", 1172, 1178, 1180, 1195, 1287], "ζ = 1/2*": [39, 44, 48, 53, 65, 66, 66, 72, 72, 79, 82, 85, 87, 88, 99, 103, "…", 1175, 1181, 1186, 1188, 1245], "ζ = 1": [55, 57, 58, 59, 77, 81, 90, 90, 91, 92, 93, 93, 94, 95, 98, "…", 1176, 1189, 1190, 1194, 1195]}, "(0, 0, ζ)": {"ζ = 0": [0, 0, 0, 42, 43, 45, 60, 63, 64, 64, 70, 78, 78, 80, 83, 90, 90, 92, 95, "…", 1170, 1172, 1178, 1284, 1287], "ζ = 1/4*": [13, 14, 34, 36, 36, 38, 44, 64, 66, 71, 77, 78, 80, 81, 83, "…", 1171, 1171, 1177, 1285, 1288], "ζ = 1/2": [25, 25, 27, 27, 29, 29, 68, 68, 69, 69, 71, 71, 79, 79, 82, 82, 94, 94, 98, 98, 103, 103, 104, 104, 111, 111, 118, 118, 124, 124, "…", 1112, 1112, 1150, 1150, 1168, 1168, 1174, 1174, 1287, 1287]}}, "density_of_states": {"bin_width_cm-1": 100, "percent_of_modes": [8, 15, 14, 13, 14, 6, 4, 6, 0, 3, 10, 7, 1]}, "mean_frequency_cm-1": 496, "mean_frequency_by_element_cm-1": {"Ca": 203, "Co": 211, "Si": 604, "O": 510}, "debye_temperature_of_the_mean_frequency_K": 951, "widest_gap_cm-1": 174, "branch_groups": [{"branches": 152, "range_cm-1": [0, 792], "kinetic_energy_percent": {"O": 60, "Si": 25}}, {"branches": 24, "range_cm-1": [966, 1079], "kinetic_energy_percent": {"O": 69, "Si": 31}}, {"branches": 8, "range_cm-1": [1085, 1143], "kinetic_energy_percent": {"O": 78, "Si": 22}}, {"branches": 8, "range_cm-1": [1150, 1288], "kinetic_energy_percent": {"O": 81, "Si": 19}}], "zero_point_energy_meV_per_atom": 92.2, "vibrational_free_energy_meV_per_atom": {"50 K": 92, "100 K": 91, "200 K": 83, "298 K": 69, "600 K": -5, "1000 K": -155}, "vibrational_entropy_J_per_K_mol_atoms": {"50 K": 1.3, "100 K": 4.3, "200 K": 10.8, "298 K": 16.5, "600 K": 29.8, "1000 K": 41.4}, "isochoric_heat_capacity_J_per_K_mol_atoms": {"50 K": 2.6, "100 K": 6.5, "200 K": 12.5, "298 K": 16.2, "600 K": 21.5, "1000 K": 23.5}, "isochoric_specific_heat_at_298_K_J_per_g_K": 0.696, "mean_on_site_force_constant_N_per_m": {"Ca": 116, "Co": 206, "Si": 771, "O": 365}, "rms_displacement_along_one_axis_at_298_K_Å": {"Ca": 0.095, "Co": 0.086, "Si": 0.08, "O": 0.126}, "rms_displacement_along_one_axis_at_0_K_Å": {"Ca": 0.05, "Co": 0.043, "Si": 0.042, "O": 0.064}, "rms_displacement_by_axis_at_298_K_Å": {"Ca": {"a": 0.094, "b": 0.094, "c": 0.096}, "Co": {"a": 0.073, "b": 0.072, "c": 0.108}, "Si": {"a": 0.076, "b": 0.075, "c": 0.087}, "O": {"a": 0.122, "b": 0.121, "c": 0.133}}}, "ground_state": {"method": "r²SCAN+U", "program": "dft", "energy_above_hull_meV_per_atom": 33, "magnetic_order": "ferromagnetic", "kind_of_order_is_decided_in_this_method": false}, "notes_on_the_results": {"notes": ["For the interpolation, each force constant, apart from the dipoles' part, which is summed by Ewald's method, is shared among its pair's periodic images, with weights that fall as the seventh power of their distance, and the shares are then adjusted to meet Born and Huang's conditions of rotational invariance and zero stress. That leaves the modes at the superlattice's own wavevectors as they were calculated.", "The optical frequencies at Γ are without the shift of the longitudinal modes, which takes none above the highest.", "The zone's boundary is listed only where a wave doubles the cell. The softest mode there has 47% of its kinetic energy on O, 31% on Si and 14% on Co, and moves the atoms mostly along a. O moves furthest.", "The forces are those of its calculated ferromagnetic order at 0 K.", "Its d or f orbitals are ordered, and how its modes split depends on which of their states the search found.", "The dispersion's lines are in the reciprocal axes of the conventional cell, and run from Γ up to the wave that doubles the primitive cell. A point with * is interpolated, which is least sure for the lowest branches, and can make a real mode imaginary, or an imaginary one real. At ζ = 0 the longitudinal modes have their shift for that direction. Only the lowest and the highest modes are listed, and … stands for the rest.", "The remaining notes are on the crystal's structure and ground state.", "The crystal's structure is within 0.1 Å of space group P4/ncc.", "The crystal's relaxation began in space group P4/ncc with 64 atoms in the primitive cell, and didn't keep that symmetry.", "The magnetic order is undecided, since the lowest states are too close to rank with confidence.", "The gap depends on the order: in r²SCAN+U and on the same k-points, another state, with opposed spins and no net moment, has a gap that is 0.09 eV wider."]}, "run_times": {"this_property": ["r²SCAN+U single point, 222 runs (spin-polarised): from 65 s (64 atoms, 32 k-points) to 20 min (128 atoms, 16 k-points) on 16 vCPUs (Intel Xeon), summing to 35 h.", "PBEsol+U single point, 2 runs (64 atoms, 16 k-points, spin-polarised): 19 to 21 s each on 16 vCPUs (Intel Xeon).", "PBEsol+U search for the lowest filling of the orbitals (64 atoms, 4 k-points, spin-polarised, light settings): 2.5 min on 16 vCPUs (Intel Xeon).", "PBEsol+U relaxation, 2 runs (64 atoms, spin-polarised): 51 s (16 k-points, 7 steps) and 53 s (48 k-points, 2 steps) on 16 vCPUs (Intel Xeon).", "PBEsol+U single point with band energies, 2 runs (64 atoms, 48 k-points, spin-polarised): 41 s (bands at 4 k-points) and 2.1 min (bands at 20 k-points) on 16 vCPUs (Intel Xeon).", "PBEsol+U DFPT permittivity and Born charges with their ground state (64 atoms, 16 k-points, spin-polarised): 24 min on 16 vCPUs (Intel Xeon).", "phonopy, phonon spectrum and thermal properties from given force constants (64 atoms): 14 s on 4 vCPUs (AMD EPYC).", "phonopy, phonon spectrum and thermal properties from given force constants (64 atoms): 4.1 min on 1 vCPU (Intel Xeon).", "phonopy, phonon density of states from given force constants (64 atoms): 30 s on 1 vCPU (Intel Xeon).", "phonopy, phonon dispersion from given force constants (64 atoms): 7 s on 1 vCPU (Intel Xeon).", "Together these used 576 vCPU-hours."]}}